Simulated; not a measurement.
{"formula": "LiBa2ReN4", "space_group": "P2_1/m", "property": "a calculation that gave no result", "of": {"calculation": "the study of a defect in DD-RSH-CAM", "settings": {"put": "vacancy", "on": "N"}}, "method": {"name": "the study of a defect in DD-RSH-CAM, for the crystal as relaxed in r²SCAN", "program": "VASP 6.6.1"}, "notes": ["The remaining notes are on the crystal's structure and ground state.", "The gap in r²SCAN is typically 20 to 30% too narrow, by our tests."], "structure": {"cell": {"a": 6.54, "b": 6.002, "c": 7.485, "beta": 109.71}, "sites": [["Li", "2e", 0.15, 0.25, 0.3644], ["Ba", "2e", 0.6912, 0.25, 0.4217], ["Ba", "2e", 0.7647, 0.25, 0.946], ["Re", "2e", 0.2073, 0.25, 0.7861], ["N", "2e", 0.3727, 0.25, 0.0337], ["N", "2e", 0.3793, 0.25, 0.6343], ["N", "4f", 0.032, 0.0077, 0.7347]], "relaxed_in": "r²SCAN", "starting_structure": "a calculated one from the Materials Project"}, "ground_state": {"method": "r²SCAN", "program": "our DFT code", "energy_above_hull_meV_per_atom": 0, "magnetic_order": "none"}, "notes_on_the_results": {"notes": ["Not enough of the hybrid's runs finished soundly to give an energy."]}, "run_times": {"this_calculation": ["Our DFT code, r²SCAN DFPT permittivity and Born charges with their ground state (16 atoms, 60 k-points, further k-points of its own for the field's response): 23 s on 16 vCPUs (AMD EPYC).", "Our DFT code, RPA@r²SCAN dielectric matrix at one q-point with its ground state (16 atoms, 2 k-points, 1,154 empty bands, 150 eV screening cutoff): 28 s on 16 vCPUs (AMD EPYC).", "Our DFT code, DD-RSH-CAM single point (16 atoms, 36 k-points): 79 s on 16 vCPUs (AMD EPYC).", "Our DFT code, DD-RSH-CAM's screened stand-in single point with band energies (16 atoms, 36 k-points, bands at 2 k-points): 2.3 min on 16 vCPUs (AMD EPYC).", "Our DFT code, r²SCAN single point (16 atoms, 36 k-points): 10 s on 4 vCPUs (AMD EPYC).", "Our DFT code, HSE06 single point with band energies (16 atoms, 36 k-points, bands at 2 k-points): 1.7 min on 16 vCPUs (AMD EPYC).", "Our DFT code, r²SCAN single point with band energies (16 atoms, 80 k-points, bands at 4 k-points): 13 s on 4 vCPUs (AMD EPYC).", "Our DFT code, r²SCAN DFPT Γ-point phonons, permittivity and Born charges with their ground state (16 atoms, 60 k-points, further k-points of its own for the field's response): 42 s on 16 vCPUs (AMD EPYC).", "pydefect, finite-size charge corrections, 11 runs: 2 to 3 s each on 4 vCPUs (AMD EPYC), summing to 25 s."]}}